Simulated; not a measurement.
{"formula": "Sr2Ge2Bi", "space_group": "P4/mbm", "property": "relaxed structure and formation energy", "method": {"name": "r²SCAN+rVV10", "program": "dft"}, "notes": ["A learned potential took the relaxation's first steps, and DFT finished it. No distortion of lower symmetry was looked for, except any that an order of spins or orbitals brings, so the crystal may be unstable against one.", "The values with spin–orbit coupling rest on a further run, with no atom moved. All the others leave it out.", "The hull is built from a list of measured and predicted phases of these elements, in the same method. Most of those were relaxed by a learned potential and then loosely by DFT, which in a few left the potential's cell as it was.", "Without spin–orbit coupling, which lowers free atoms of Tl, Pb, Bi and Po, the cohesive energy is too high.", "The states at the Fermi level are averaged over about 0.1 eV.", "Our list of phases has no other structure of this formula, so none was compared."], "values": {"formation_energy_eV_per_atom": -0.703, "energy_above_hull_meV_per_atom": 62, "cohesive_energy_eV_per_atom": 3.61, "band_gap_eV": 0.0, "states_at_fermi_level_per_eV_per_atom": 0.24, "unenhanced_sommerfeld_coefficient_mJ_per_K2_per_mol_of_atoms": 0.57, "density_g_per_cm3": 6.19, "volume_Å3_per_atom": 28.43, "magnetic_order": "none", "formation_energy_with_spin_orbit_eV_per_atom": -0.697, "band_gap_with_spin_orbit_eV": 0.0, "states_at_fermi_level_with_spin_orbit_per_eV_per_atom": 0.24, "dimensions_of_bonding": 3, "is_polar": false, "nearest_neighbours_Å": {"Ge–Ge": 2.5, "Ge–Bi": 3.16, "Sr–Ge": 3.26}, "neighbours": {"Sr": "6 Ge (2 at 3.26 and 4 at 3.30 Å) and 4 Bi at 3.69 Å", "Ge": "1 Ge at 2.50 Å, 2 Bi at 3.16 Å and 6 Sr (2 at 3.26 and 4 at 3.30 Å)", "Bi": "4 Ge at 3.16 Å and 8 Sr at 3.69 Å"}, "shortest_distances_of_other_pairs_Å": {"Sr–Sr": 3.99}, "lowest_mixture_of_other_formulas": [{"formula": "SrGe2", "space_group": "P-3m1", "share_of_atoms": 0.54, "formation_energy_eV_per_atom": -0.594, "structure_is_from": "the Materials Project"}, {"formula": "Sr11Bi10", "space_group": "I4/mmm", "share_of_atoms": 0.42, "formation_energy_eV_per_atom": -1.06, "structure_is_from": "the Materials Project"}, {"formula": "Ge", "share_of_atoms": 0.04}], "energy_above_that_mixture_meV_per_atom": 62}, "structure": {"cell": {"a": 7.842, "c": 4.623}, "sites": [["Sr", "4g", 0.18, 0.68, 0], ["Ge", "4h", 0.3875, 0.8875, 0.5], ["Bi", "2b", 0, 0, 0.5]], "relaxed_in": "r²SCAN+rVV10", "before_relaxation": {"source": "a calculated one from the Alexandria database", "space_group": "P4/mbm", "cell": {"a": 7.945, "c": 4.655}, "sites": [["Sr", "4g", 0.1795, 0.6795, 0], ["Ge", "4h", 0.3869, 0.8869, 0.5], ["Bi", "2b", 0, 0, 0.5]]}}, "notes_on_the_results": {"notes": ["The formation energy is relative to fcc Sr (ferromagnetic in r²SCAN+rVV10, unlike the real metal; the moments lower that metal by about 8 meV per Sr atom), diamond Ge and rhombohedral Bi.", "No moments survive from a start with parallel spins.", "Its electrons could fill whole bands, but these overlap the next by at least 1.61 eV."], "on_the_method": {"known_error": "On compounds with a large volume per atom in our tests, it missed measured formation enthalpies by 0.06 eV per atom and volumes by 1.7% on average. Its competing phases and elements may have used any of our builds. Put on one zero, their energies agreed within 0.13 meV per atom in nine of ten, but about one magnetic run in fifty ended in another state."}}, "run_times": {"relaxation_and_ground_state": ["The learned potential PET-MAD, first guess at the structure, which DFT may not use (10 atoms): 18 s on 4 vCPUs (AMD EPYC).", "r²SCAN+rVV10 single point, 4 runs (10 atoms): from 14 s (128 k-points, light settings) to 29 s (300 k-points) on 4 vCPUs (Intel Xeon), summing to 83 s.", "r²SCAN+rVV10 relaxation (10 atoms, 128 k-points, 4 steps): 13 s on 16 vCPUs (Intel Xeon).", "r²SCAN+rVV10 single point with band energies (10 atoms, 160 k-points, bands at 98 k-points): 9 s on 16 vCPUs (Intel Xeon).", "r²SCAN+rVV10 single point with density of states (10 atoms, 64 k-points, 512-point k-mesh for the density of states): 5 s on 16 vCPUs (AMD EPYC).", "r²SCAN+rVV10+SOC single point with density of states (10 atoms, 64 k-points, 512-point k-mesh for the density of states): 29 s on 16 vCPUs (Intel Xeon).", "Together these used 22 vCPU-minutes."]}}